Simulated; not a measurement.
{"formula": "ZnCo(PO4)(OH)", "space_group": "P-1", "property": "lattice thermal conductivity", "of": {"temperature_K": 300}, "method": {"name": "the phonons' Boltzmann equation with three-phonon, four-phonon and isotope scattering but none by spins, and wave-like tunnelling between branches, on forces from r²SCAN+U", "program": "The DFT code, phono3py 4.13 and FourPhonon 1.3, with our own scripts for the force constants", "known_error": "In our test of r²SCAN near 300 K on 44 crystals that are bonded in three dimensions, it lay typically 13% above single crystals' measured values and 50% above polycrystals', and one in ten was off by a factor of 2. None of those was a metal or a magnet, or held hydrogen."}, "notes": ["The crystal is taken as perfectly ordered, and any mixing of its elements on one kind of site, as in a solid solution, would usually lower the conductivity, and greatly if their masses differ widely.", "The conductivity is a mean over directions, for the perfect lattice as it is at 0 K, whether or not that survives to this temperature.", "The force constants were fitted to the forces in 70 randomly displaced supercells, with Born charges found by perturbation theory with PBEsol+U, on the crystal as relaxed in that, with a U of 3.32 eV on Co.", "The forces are those of the antiferromagnetic state that was calculated, at 0 K. Heat that the spins carry is left out, and so is their scattering of phonons. That scattering would lower the lattice's part, above all where the spins are disordered. In our test at 300 K, MnF₂, MnO and MnTe, and NiO and Fe₂O₃ with a U, came out at 0.7 to 1.4 times their measured conductivities, but Cr₂O₃ at 3.4 times.", "The strongest bonds set the cubic forces' share, which says little of a loosely held atom.", "The carriers' medians are weighted by the heat that each mode carries, and that of the free path needn't be the product of the other two. These medians follow whichever modes still carry the heat, so more scattering can raise them.", "Branches are counted from the lowest at each wavevector.", "The phonons' mesh has 315 wavevectors, and a listed mode's share of the heat is that of all its equivalent wavevectors together. The modes nearest Γ also stand for the longer waves that the mesh misses, so their shares, and those of the lowest frequencies, depend on the mesh. The four-phonon rates are sampled at random, so the lifetime and share of a mode that is scattered mostly that way can be far off.", "Tunnelling between branches is in the conductivity, and is left out of the shares of the heat and of the medians.", "Hydrogen's zero-point motion is large, and its effect on the force constants is left out. In our test, r²SCAN gave LiH 1.5 times its measured conductivity, and NaH 3 times a pressed pellet's.", "An element's sites are numbered in the order in which the structure lists them.", "The heat capacity and the diffusivity too are the vibrations' alone.", "Wavevectors q are in the reciprocal axes of the conventional cell.", "The remaining notes are on the crystal's structure and ground state.", "In our tests on oxides, the gap in r²SCAN with a U missed measured ones by 0.5 eV on average, and was about as often too wide as too narrow.", "r²SCAN+U can choose the wrong magnetic order, or give one to a crystal that really has none."], "values": {"conductivity_W_per_m_K": 4.5, "conductivity_by_axis_W_per_m_K": {"a": 4.8, "b": 5.4, "c": 3.4}, "principal_conductivities_W_per_m_K": [3.0, 4.5, 5.8], "isotopically_pure_conductivity_W_per_m_K": 4.5, "conductivity_in_100_nm_grains_W_per_m_K": 3.3, "conductivity_by_axis_within_one_100_nm_grain_W_per_m_K": {"a": 3.7, "b": 3.9, "c": 2.4}, "frequency_below_which_heat_is_carried_in_100_nm_grains_cm-1": {"50%": 68, "90%": 173}, "percent_of_heat_by_the_lowest_three_branches_in_100_nm_grains": 66, "lattice_thermal_diffusivity_mm2_per_s": 2.0, "isochoric_heat_capacity_MJ_per_m3_K": 2.28, "heat_carriers": {"median_free_path_nm": 28, "median_speed_km_per_s": 2.7, "median_lifetime_ps": 8.3, "percent_of_heat_capacity_that_carries_half_the_heat": 1.0}, "frequency_below_which_heat_is_carried_cm-1": {"50%": 56, "90%": 148}, "percent_of_heat_by_frequency_cm-1": {"0 to 20": 2, "20 to 40": 23, "40 to 60": 30, "60 to 80": 16, "80 to 100": 9, "100 to 120": 6, "120 to 140": 5, "140 to 160": 3, "160 to 180": 2, "180 to 200": 1, "over 200": 5}, "percent_of_heat_by_branch": {"1": 27, "2": 30, "3": 19, "4": 3, "5": 3, "6": 3, "7 to 54": 16}, "modes_that_carry_the_most_heat": [{"branch": 3, "at": "q = (0, 1/7, 0)", "equivalent_wavevectors": 2, "frequency_cm-1": 52, "speed_km_per_s": 5.5, "lifetime_ps": 18, "percent_of_heat": 3.0}, {"branch": 3, "at": "q = (1/9, 0, 0)", "equivalent_wavevectors": 2, "frequency_cm-1": 42, "speed_km_per_s": 5.3, "lifetime_ps": 19, "percent_of_heat": 2.5}, {"branch": 2, "at": "q = (0, 0, 1/5)", "equivalent_wavevectors": 2, "frequency_cm-1": 27, "speed_km_per_s": 2.9, "lifetime_ps": 42, "percent_of_heat": 2.1}, {"branch": 1, "at": "q = (0, 1/7, 0)", "equivalent_wavevectors": 2, "frequency_cm-1": 23, "speed_km_per_s": 2.7, "lifetime_ps": 49, "percent_of_heat": 2.0}, {"branch": 3, "at": "q = (0, 0, 1/5)", "equivalent_wavevectors": 2, "frequency_cm-1": 41, "speed_km_per_s": 4.5, "lifetime_ps": 15, "percent_of_heat": 1.9}, {"branch": 2, "at": "q = (0, 1/7, 0)", "equivalent_wavevectors": 2, "frequency_cm-1": 27, "speed_km_per_s": 3.3, "lifetime_ps": 29, "percent_of_heat": 1.9}, {"branch": 1, "at": "q = (1/9, 0, 0)", "equivalent_wavevectors": 2, "frequency_cm-1": 16, "speed_km_per_s": 2.5, "lifetime_ps": 62, "percent_of_heat": 1.8}, {"branch": 2, "at": "q = (0, 1/7, −1/5)", "equivalent_wavevectors": 2, "frequency_cm-1": 38, "speed_km_per_s": 3.2, "lifetime_ps": 33, "percent_of_heat": 1.7}], "heat_capacity_weighted_anharmonic_linewidth_percent_of_frequency": 3.3, "cubic_forces_at_classical_thermal_displacements_percent_of_harmonic": 15, "four_phonon_percent_of_heat_carrying_phonons_scattering": 18, "tunnelling_percent_of_conductivity": 8}, "structure": {"cell": {"a": 5.27, "b": 5.581, "c": 7.371, "alpha": 94.79, "beta": 100.01, "gamma": 92.91}, "sites": [["Zn", "2i", 0.3878, 0.292, 0.3655], ["Co", "1a", 0, 0, 0], ["Co", "1c", 0, 0.5, 0], ["H", "2i", 0.0922, 0.7573, 0.7196], ["P", "2i", 0.4444, 0.2019, 0.7821], ["O", "2i", 0.0523, 0.2742, 0.2179], ["O", "2i", 0.2577, 0.2501, 0.9163], ["O", "2i", 0.2737, 0.774, 0.1168], ["O", "2i", 0.379, 0.9494, 0.6784], ["O", "2i", 0.4122, 0.3902, 0.6356]], "relaxed_in": "r²SCAN+U (U = 2.3 eV on Co)", "starting_structure": "a calculated one from the Materials Project"}, "ground_state": {"method": "r²SCAN+U", "program": "dft", "energy_above_hull_meV_per_atom": 0, "magnetic_order": "antiferromagnetic"}, "notes_on_the_results": {"notes": ["The direction of the lowest principal value lies 12° from the normal to a and b.", "The conductivity would be 22% higher without four-phonon scattering, and 1% lower in the relaxation-time approximation.", "Our own correction for the longest sound waves, which phono3py's mesh samples poorly, gives 15% of the conductivity.", "The grains' walls are taken to scatter every phonon. The conductivity in grains includes 0.34 W/(m K) of tunnelling, which was calculated again with the walls' scattering added to the modes' widths. The values by axis within one grain include tunnelling.", "Tunnelling isn't calculated again for the mean values without four-phonon scattering and with one isotope of each element, but is held at 0.34 W/(m K).", "By the fitted force constants, the lowest optical mode at Γ is 87 cm⁻¹, with 78% of its kinetic energy on Zn and 19% on O; and the lowest mode of the waves that double the cell, at q = (0, 0, 1/2), is 37 cm⁻¹, moving the atoms mostly along a, with 35% of its kinetic energy on O (11% on O2), 29% on Co (15% on Co2 and 14% on Co1), 22% on Zn and 14% on P. Under 40 cm⁻¹ the fit can be off by tens of cm⁻¹, and can hide a weak instability. A mode can be low because its atoms are heavy, so these shares needn't show which atom is held most loosely.", "A separate calculation of its harmonic spectrum, by frozen waves, found no imaginary mode at its own wavevectors."]}, "run_times": {"this_property": ["Drawing of randomly displaced supercells: 4 s on 4 vCPUs (AMD EPYC).", "r²SCAN+U single point, 74 runs (spin-polarised): from 23 s (108 atoms, 2 k-points) to 2.8 min (180 atoms, 6 k-points) on 16 vCPUs, summing to 77 min.", "PBEsol+U single point, 3 runs (36 atoms, spin-polarised): from 12 s (24 k-points) to 33 s (105 k-points) on 16 vCPUs (AMD EPYC), summing to 60 s.", "PBEsol+U search for the lowest filling of the orbitals (36 atoms, 8 k-points, spin-polarised, light settings): 27 s on 4 vCPUs (AMD EPYC).", "PBEsol+U relaxation (36 atoms, 24 k-points, spin-polarised, 7 steps): 25 s on 16 vCPUs (AMD EPYC).", "PBEsol+U single point with band energies, 2 runs (36 atoms, 105 k-points, spin-polarised): 56 s (bands at 83 k-points) and 65 s (bands at 107 k-points) on 16 vCPUs (AMD EPYC).", "PBEsol+U DFPT permittivity and Born charges with their ground state (36 atoms, 40 k-points, further k-points of its own for the field's response, spin-polarised): 4.0 min on 16 vCPUs (AMD EPYC).", "phono3py and FourPhonon, phonon Boltzmann transport with three-phonon scattering and randomly sampled four-phonon processes, after a fit of force constants to given forces (18 atoms, 315 three-phonon q-points): 10 min on 16 vCPUs (Intel Xeon).", "Together these used 25 vCPU-hours."]}}